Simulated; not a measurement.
{"formula": "W3CrB4", "space_group": "Imm2", "property": "magnetic ground state among collinear orders", "method": {"name": "r²SCAN", "program": "dft", "known_error": "On metals of V to Ni other than oxides and halides in our tests, it told rightly whether a magnet has a net moment or is an antiferromagnet in 82 of 96, made strong magnets' net moments 14% too large on average, and gave moments to 13 of 22 that have no magnetic order. Its competing phases and elements may have used any of our builds. Put on one zero, their energies agreed within 0.13 meV per atom in nine of ten, but about one magnetic run in fifty ended in another state."}, "notes": ["The moments are spins alone, and a site's is that within a sphere whose radius is about 0.4 of its atom's shortest bond.", "The values with spin–orbit coupling rest on a further run, with no atom moved and the spins started along c. All the others leave it out.", "Plain r²SCAN's moments in the antiferromagnetic metals that we tested were about right where the measured ones are large, but 1 to 2 μB too high where those are about 2 μB or less. Plain r²SCAN also gives moments, small or large, to many metals that have no magnetic order."], "caution": "Some of these results are doubtful; see the notes after them.", "structure": {"cell": {"a": 3.116, "b": 3.089, "c": 16.568}, "sites": [["W", "2a", 0, 0, 0], ["W", "2a", 0, 0, 0.3934], ["W", "2b", 0, 0.5, 0.6484], ["Cr", "2b", 0, 0.5, 0.2531], ["B", "2a", 0, 0, 0.544], ["B", "2a", 0, 0, 0.8489], ["B", "2b", 0, 0.5, 0.1081], ["B", "2b", 0, 0.5, 0.788]], "relaxed_in": "r²SCAN", "starting_structure": "a calculated one from the Open Quantum Materials Database"}, "values": {"magnetic_order": "antiferromagnetic", "kind_of_order_is_decided_in_this_method": true, "net_moment_μB_per_formula_unit": 0.0, "site_moments_μB": {"Cr": [1.65, -1.65]}, "with_spin_orbit": {"sizes_of_spin_moments_μB": {"Cr": 1.66}}, "without_it_on_the_same_k_points": {"sizes_of_spin_moments_μB": {"Cr": 1.67}}, "list_of_orders": [{"order": "the ground state's order (spins opposed in half of the Cr–Cr pairs at 3.11 Å and half at 8.58 Å)", "energy_meV_per_magnetic_atom": -66}, {"order": "spins opposed in 3/4 of the Cr–Cr pairs at 3.11 Å and half at 8.58 Å", "energy_meV_per_magnetic_atom": -61}, {"order": "spins opposed in all of the Cr–Cr pairs at 3.11 Å and half at 8.58 Å", "energy_meV_per_magnetic_atom": -51}, {"order": "spins opposed in none of the Cr–Cr pairs at 3.11 Å and all at 8.58 Å", "energy_meV_per_magnetic_atom": -5.0}, {"order": "parallel spins", "energy_meV_per_magnetic_atom": 0}]}, "ground_state": {"method": "r²SCAN", "program": "dft", "energy_above_hull_meV_per_atom": 0}, "notes_on_the_results": {"notes": ["By their coarse meshes of k-points, the list's energies can be several meV off.", "Spins are opposed in all of the Cr–Cr pairs at 3.09 Å and in none at 3.12 Å. The spins form alternating (011) layers, 3.0 Å apart.", "This is the lowest state found from 13 collinear starts. The list's distances and energies, per Cr, are from rougher runs with fewer k-points, on the structure relaxed from parallel spins. With the two compared states relaxed and with the full k-points, this state lies 72 meV per Cr below parallel spins. The list leaves out further states, from −36 up."]}}